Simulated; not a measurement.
{"formula": "LaBiO2Se", "space_group": "P2_1/m", "property": "band gap under pressure", "method": {"name": "r²SCAN, from cells of slightly less and more volume with the shape and atoms relaxed, at 0 K", "program": "dft", "known_error": "In our tests of r²SCAN on nine mostly stiff crystals without moments, the gap's dE/d ln V was on average 1.0 eV from the measured one and its dE/dP 7 meV per GPa, though a soft crystal's error per GPa can be many times that."}, "notes": ["The slopes leave out spin–orbit coupling, which can change them.", "The remaining notes are on the crystal's structure and ground state.", "Without spin–orbit coupling, the gap in r²SCAN of a compound of Pb, Bi or Po can be far wider than the real one, as it is in PbTe and Bi₂Te₃.", "With spin–orbit coupling a gap in r²SCAN is usually too narrow, so it needn't be nearer the real one than the gap without."], "caution": "Some of these results are doubtful; see the notes after them.", "values": {"gap_slope_with_pressure_meV_per_GPa": null, "gap_slope_with_log_volume_eV": null, "least_direct_gap_slope_with_log_volume_eV": -3.49, "hydrostatic_bulk_modulus_GPa": 77.3}, "structure": {"cell": {"a": 6.844, "b": 4.105, "c": 7.88, "beta": 106.61}, "sites": [["La", "2e", 0.1889, 0.25, 0.4151], ["Bi", "2e", 0.1869, 0.25, 0.9308], ["O", "2e", 0.0071, 0.25, 0.6341], ["O", "2e", 0.9786, 0.25, 0.1107], ["Se", "2e", 0.5573, 0.25, 0.753]], "relaxed_in": "r²SCAN", "starting_structure": "a calculated one from the Alexandria database"}, "ground_state": {"method": "r²SCAN", "program": "dft", "energy_above_hull_meV_per_atom": 48, "band_gap_eV": 2.64, "band_gap_with_spin_orbit_eV": 2.25, "magnetic_order": "none"}, "notes_on_the_results": {"notes": ["With 2% less and more volume (steps of 0.02 in ln V), and the shape and atoms relaxed, the pressure changes by +1.62 and −1.47 GPa, which is a bulk modulus of 77.3 GPa. Each 1% of volume changes a by 0.42%, b by 0.35% and c by 0.23%, and the angles too.", "The r²SCAN gap changes by +52 meV when squeezed and by −65 meV when stretched. Those make no single slope. The squeezed side alone gives a dE/d ln V of −2.60 eV and the stretched side −3.26, and neither counts as a result.", "The least direct gap changes by +72 meV when squeezed and by −68 meV when stretched, so its dE/d ln V is −3.49 eV and its dE/dP is 45.1 meV per GPa.", "The remaining notes are on the crystal's structure and ground state.", "The crystal lies 48 meV per atom above another structure of this formula, one from our own calculations in space group Cmcm."]}, "run_times": {"this_property": ["r²SCAN relaxation in a fixed cell, 7 runs (10 atoms, 180 k-points): from 12 s (3 steps) to 30 s (6 steps) on 16 vCPUs (AMD EPYC), summing to 2.2 min.", "r²SCAN single point with band energies, 3 runs (10 atoms, bands at 58 k-points): from 18 s (50 k-points) to 19 s (48 k-points) on 4 vCPUs (AMD EPYC), summing to 55 s.", "Together these used 38 vCPU-minutes."]}}